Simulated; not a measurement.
{"formula": "Fe3PtN", "space_group": "Pm-3m", "property": "magnetocrystalline anisotropy and orbital moments", "method": {"name": "r²SCAN with spin–orbit coupling, by second variation with a local stand-in for r²SCAN's exchange–correlation kernel in the spins' response", "program": "dft", "known_error": "We haven't tested its orbital moments against measurements."}, "notes": ["Orbital moments are means over a site's atoms, within atomic spheres, in second variation, and positive where parallel to the atom's spin.", "The finest k-mesh has 686 points, with 44 empty bands and a smearing of 0.1 eV.", "The remaining notes are on the crystal's structure and ground state.", "r²SCAN can give a metal moments that are too large, or that the real one lacks, and can choose the wrong order."], "values": {"anisotropy_constant_MJ_per_m3": null, "spin_magnetisation_T": 1.8, "orbital_moments_μB": {"spins along a": {"Fe": 0.061, "Pt": 0.129, "N": 0.003}}}, "measured": ["Measured: saturation moment per atom 1.55 μB."], "structure": {"cell": {"a": 3.846}, "sites": [["Fe", "3c", 0, 0.5, 0.5], ["Pt", "1a", 0, 0, 0], ["N", "1b", 0.5, 0.5, 0.5]], "relaxed_in": "r²SCAN", "starting_structure": "a calculated one from the Materials Project"}, "ground_state": {"method": "r²SCAN", "program": "dft", "energy_above_hull_meV_per_atom": 0, "magnetic_order": "ferromagnetic"}, "notes_on_the_results": {"notes": ["Spin–orbit coupling is added to the collinear state by second variation. In r²SCAN the spin moments within atomic spheres are Fe 2.66, Pt 0.44, N 0.04 μB.", "The crystal and its order are cubic, so to second order in the coupling no direction is favoured. The fourth-order constant that is left isn't calculated. In a metal it is usually some hundredths of a MJ/m³, but can be much more where an atom has a large orbital moment."]}, "run_times": {"this_property": ["r²SCAN single point with force-theorem magnetic anisotropy (5 atoms, 686 k-points, spin-polarised): 22 s on 4 vCPUs (Intel Xeon)."]}}